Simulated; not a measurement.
{"formula": "Co2Mn3Sn(PO4)6", "space_group": "P1", "property": "Bader charges", "method": {"name": "r²SCAN+U (U = 2.3 eV on Co and 1.7 eV on Mn), with Bader's analysis of the density", "program": "our DFT code", "known_error": "In our tests on over 100 crystals, our DFT code's and VASP's mean charges of an element differed by 0.01 e in the median, and by about 0.3 e at most, in perchlorates, where our DFT code's match a calculation with all the electrons."}, "notes": ["Sites are numbered by element in the order of the structure's list, and are given only where an element's atoms differ by 0.05 e or more.", "A Bader charge is not an oxidation state: in a salt it's usually smaller, and in an alloy it also counts how the atoms share the space.", "Our own script averages the atoms' charges, and gives any maximum of the density on a bond between two like atoms of a non-metal or metalloid to those atoms.", "The values leave out spin–orbit coupling.", "The remaining notes are on the crystal's structure and ground state.", "In our tests on oxides, the gap in r²SCAN with a U missed measured ones by 0.5 eV on average, and was about as often too wide as too narrow.", "r²SCAN+U can choose the wrong magnetic order, or give one to a crystal that really has none.", "With a U, an order of the d orbitals can distort a crystal far more than it really does."], "caution": "The crystal's structure or ground state is in some doubt; see the notes after the results.", "values": {"mean_charges_e": {"Co": 1.52, "Mn": 2.04, "Sn": 2.75, "P": 3.9, "O": -1.47}, "charges_of_unlike_sites_e": {"Mn1": 1.98, "Mn2": 1.98, "Mn3": 2.15, "O1": -1.4, "O2": -1.49, "O3": -1.52, "O4": -1.48, "O5": -1.49, "O6": -1.47, "O7": -1.45, "O8": -1.48, "O9": -1.49, "O10": -1.53, "O11": -1.5, "O12": -1.43, "O13": -1.48, "O14": -1.54, "O15": -1.42, "O16": -1.5, "O17": -1.41, "O18": -1.49, "O19": -1.41, "O20": -1.49, "O21": -1.4, "O22": -1.5, "O23": -1.52, "O24": -1.46}, "mean_basin_volumes_Å3": {"Co": 10.9, "Mn": 7.3, "Sn": 9.6, "P": 2.8, "O": 14.9}}, "structure": {"cell": {"a": 8.391, "b": 8.396, "c": 8.548, "alpha": 90.92, "beta": 119.13, "gamma": 119.18}, "sites": [["Co", "1a", 0, 0, 0], ["Co", "1a", 0.0153, 0.5037, 0.5095], ["Mn", "1a", 0.2862, 0.3552, 0.6467], ["Mn", "1a", 0.2919, 0.8659, 0.1449], ["Mn", "1a", 0.7195, 0.1485, 0.8622], ["Sn", "1a", 0.7186, 0.6466, 0.362], ["P", "1a", 0.1968, 0.4628, 0.2438], ["P", "1a", 0.2207, 0.964, 0.4664], ["P", "1a", 0.5039, 0.7581, 0.9562], ["P", "1a", 0.506, 0.2521, 0.0488], ["P", "1a", 0.7843, 0.5401, 0.7516], ["P", "1a", 0.8034, 0.0559, 0.5568], ["O", "1a", 0.0195, 0.2606, 0.0817], ["O", "1a", 0.044, 0.7606, 0.4507], ["O", "1a", 0.1589, 0.4491, 0.4014], ["O", "1a", 0.1764, 0.1102, 0.5006], ["O", "1a", 0.1828, 0.6229, 0.1764], ["O", "1a", 0.1873, 0.9485, 0.2711], ["O", "1a", 0.3227, 0.0875, 0.0648], ["O", "1a", 0.333, 0.5944, 0.7636], ["O", "1a", 0.3781, 0.8168, 0.9918], ["O", "1a", 0.3965, 0.3268, 0.9068], ["O", "1a", 0.414, 0.4876, 0.3032], ["O", "1a", 0.443, 0.0069, 0.6284], ["O", "1a", 0.5509, 0.4839, 0.6639], ["O", "1a", 0.5904, 0.0184, 0.399], ["O", "1a", 0.6253, 0.1854, 0.0064], ["O", "1a", 0.6391, 0.7092, 0.1199], ["O", "1a", 0.6861, 0.9238, 0.9382], ["O", "1a", 0.6931, 0.4102, 0.25], ["O", "1a", 0.8172, 0.3852, 0.8237], ["O", "1a", 0.8333, 0.5542, 0.5952], ["O", "1a", 0.835, 0.0731, 0.7538], ["O", "1a", 0.835, 0.8943, 0.5336], ["O", "1a", 0.9448, 0.7382, 0.9057], ["O", "1a", 0.9907, 0.2525, 0.5787]], "relaxed_in": "r²SCAN+U (U = 2.3 eV on Co and 1.7 eV on Mn)", "starting_structure": "a calculated one from the Alexandria database"}, "ground_state": {"method": "r²SCAN+U", "program": "our DFT code", "energy_above_hull_meV_per_atom": 41, "magnetic_order": "ferrimagnetic", "kind_of_order_is_decided_in_this_method": false}, "notes_on_the_results": {"notes": ["The remaining notes are on the crystal's structure and ground state.", "The crystal's relaxation began in space group R3 with 36 atoms in the primitive cell, and didn't keep that symmetry.", "The magnetic order is undecided, since the lowest states are too close to rank with confidence."]}, "run_times": {"this_property": ["Our DFT code, r²SCAN+U single point with Bader charges (36 atoms, 90 k-points, spin-polarised): 1.9 min on 16 vCPUs (AMD EPYC)."]}}